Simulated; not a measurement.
{"formula": "Sc3AlSi2", "space_group": "Immm", "property": "orbital make-up of the electronic states", "method": {"name": "r²SCAN, with Löwdin's projections of the states", "program": "our DFT code", "known_error": "In our tests on 61 crystals, our DFT code and VASP agreed within 0.05 eV on a centre and 1 point on a share nine times in ten, but another choice of orbitals often changes a share by 10 to 60% of itself, and typically moves a centre by 0.1 eV, or by 0.3 for an early metal's d and 0.7 for a metal's p."}, "notes": ["Our DFT code projects the states on free atoms' orbitals, made orthogonal by Löwdin's method, and our own script averages over energy, so counts and shares are approximate.", "A shell's centre is the mean energy of the middle 80% of its filled states, over all its element's atoms, and its marks are the means around their 10% and 90% points. Its count includes its share of the bonds, so a formally empty shell has one too.", "Energies are from the Fermi level, and states are counted down to −17 eV. A shell may have gaps between its marks, so its centre is a mean and needn't be a level. Weight in a distant band can pull a mark far out, and the centre too.", "Densities of states are of both spins, and are converged to about 5%, except beside narrow peaks and in dips. Those at the Fermi level are averaged over about 0.1 eV, so beside a steep edge they take in its tail.", "The rest of the states lies in shells that aren't named, such as most elements' outer s, or in no orbital, as between the atoms. Most metals' empty p shells aren't projected on, so their neighbours' counts and shares take in part of that weight.", "The d shell of Sc is wide enough to take in part of the neighbours' states, so its weight in the filled states and at the Fermi level can be too high."], "values": {"filled_shells": {"Sc 3d": {"electrons_per_atom": 1.9, "centre_eV": -1.83, "lower_mark_eV": -5.5, "upper_mark_eV": -0.2}, "Al 3p": {"electrons_per_atom": 2.3, "centre_eV": -3.51, "lower_mark_eV": -8.4, "upper_mark_eV": -1.0}, "Si 3p": {"electrons_per_atom": 3.3, "centre_eV": -2.59, "lower_mark_eV": -5.0, "upper_mark_eV": -1.1}}, "states_at_the_fermi_level_per_eV_per_atom": 0.56, "mean_states_per_eV_per_atom_in_ranges_from_the_fermi_level": {"−1.5 to 0 eV": 0.54, "−0.3 to 0 eV": 0.55, "0 to 0.3 eV": 0.54, "0 to 1.5 eV": 0.67}, "shares_at_the_fermi_level_percent": {"Sc 3d": 78, "Si 3p": 7, "Al 3p": 5, "the rest": 10}, "states_at_the_fermi_level_per_eV_per_atom_of_its_element": {"Sc 3d": 0.87, "Al 3p": 0.15, "Si 3p": 0.12}}, "structure": {"cell": {"a": 3.869, "b": 4.073, "c": 14.287}, "sites": [["Sc", "2a", 0, 0, 0], ["Sc", "4j", 0.5, 0, 0.1743], ["Al", "2c", 0.5, 0.5, 0], ["Si", "4j", 0.5, 0, 0.3674]], "relaxed_in": "r²SCAN", "starting_structure": "a calculated one from the Alexandria database"}, "ground_state": {"method": "r²SCAN", "program": "our DFT code", "energy_above_hull_meV_per_atom": 40, "magnetic_order": "none"}, "notes_on_the_results": {"notes": ["Within 1.5 eV of the Fermi level the density of states, per eV and atom and averaged over about 0.1 eV, is highest (1.09) at +1.40 eV. Within 1.5 eV of the Fermi level it is lowest (0.22) at −0.40 eV."]}, "run_times": {"this_property": ["Our DFT code, r²SCAN single point with density of states (6 atoms, 10×10×10 k-mesh, 18×18×18 k-mesh for the density of states): 15 s on 16 vCPUs (AMD EPYC)."]}}